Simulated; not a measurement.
{"formula": "Sr6CaMn4O13", "space_group": "P2_1", "property": "altermagnetism and spin splitting", "method": {"name": "r²SCAN+U (U = 1.7 eV on Mn)", "program": "dft", "known_error": "Its classing of a given order agreed with a second analysis for all 137 antiferromagnets in our tests, and r²SCAN overstated the largest splitting by 40% in the one metal that we set against photoemission (Yang et al., arXiv:2405.12575)."}, "notes": ["The remaining notes are on the crystal's structure and ground state.", "In our tests on oxides, the gap in r²SCAN with a U missed measured ones by 0.5 eV on average, and was about as often too wide as too narrow.", "r²SCAN+U can choose the wrong magnetic order, or give one to a crystal that really has none."], "structure": {"cell": {"a": 6.817, "b": 9.744, "c": 9.989, "beta": 93.94}, "sites": [["Sr", "2a", 0.002, 0, 0.2502], ["Sr", "2a", 0.1619, 0.8598, 0.551], ["Sr", "2a", 0.1642, 0.6413, 0.054], ["Sr", "2a", 0.3339, 0.988, 0.9127], ["Sr", "2a", 0.3369, 0.514, 0.4147], ["Sr", "2a", 0.4925, 0.6758, 0.786], ["Ca", "2a", 0.4946, 0.8207, 0.2912], ["Mn", "2a", 0.0738, 0.1683, 0.676], ["Mn", "2a", 0.078, 0.3346, 0.1726], ["Mn", "2a", 0.272, 0.3209, 0.9654], ["Mn", "2a", 0.2725, 0.1759, 0.4722], ["O", "2a", -0.0006, 0.0013, 0.7512], ["O", "2a", 0.0063, 0.1079, 0.4786], ["O", "2a", 0.0077, 0.3928, 0.9759], ["O", "2a", 0.1599, 0.7532, 0.795], ["O", "2a", 0.1694, 0.7483, 0.2952], ["O", "2a", 0.1758, 0.1713, 0.082], ["O", "2a", 0.1779, 0.3291, 0.585], ["O", "2a", 0.3416, 0.4087, 0.1638], ["O", "2a", 0.3408, 0.0967, 0.6698], ["O", "2a", 0.3525, 0.0229, 0.376], ["O", "2a", 0.3501, 0.4653, 0.8611], ["O", "2a", 0.4941, 0.7271, 0.0561], ["O", "2a", 0.4918, 0.769, 0.5452]], "relaxed_in": "r²SCAN+U (U = 1.7 eV on Mn)", "starting_structure": "a calculated one from the Materials Project"}, "values": {"is_altermagnet": true, "largest_spin_moment_within_a_sphere_μB": 3.09, "wave_type": "d", "mean_splitting_in_the_top_1_eV_of_filled_states_eV": 0.005, "mean_splitting_in_the_bottom_1_eV_of_empty_states_eV": 0.004, "largest_splitting_in_those_filled_states_eV": 0.031, "is_clearly_below_other_sorts_of_order": true, "best_other_order_less_best_altermagnet_meV_per_magnetic_atom": 0.9}, "ground_state": {"method": "r²SCAN+U", "program": "dft", "energy_above_hull_meV_per_atom": 24, "magnetic_order": "antiferromagnetic"}, "notes_on_the_results": {"notes": ["In the calculated order, spins are opposed in all of the Mn1–Mn4 pairs at 2.52 Å and in all of the Mn2–Mn3 pairs at 2.54 Å. An element's sites are numbered as they come in the structure. The real crystal's pattern can be another.", "It is an altermagnet, of d-wave type. No translation or inversion takes one spin's atoms to the other's, but a twofold screw rotation does. So the two spins' bands are split, with a sign that changes across two surfaces through Γ. Of the orders that were searched, the best that isn't an altermagnet lies 0.9 meV per Mn higher. That compares the best order of each sort on the structure and k-points of the search's rougher runs, and so leaves out what each gains by relaxing. An order that alternates from cell to cell is no altermagnet. For each of the 7 distinct ways to double the cell, the one that is most like this order was also run, with no atom moved from this order's own relaxed structure. The lowest of those, which alternates across the (100) planes, lies 1 meV per Mn higher. The energy that is given for the best other order counts the lowest of the doubled cells too.", "The splittings leave out spin–orbit coupling, and are between each band and the same band of the other spin at its k-point. A mean splitting is over a mesh of 251 k-points that is skewed to keep off the planes where symmetry allows no splitting. The largest splitting found in the top 1 eV of the filled states is 0.031 eV, between −0.79 and −0.76 eV from the valence top, at a point near k = (0.18, 0.33, 0.28). Bands are paired in order of energy, which understates a splitting where they cross. Here k is in the reciprocal axes of the conventional cell."]}, "run_times": {"this_property": ["r²SCAN+U single point with band energies (48 atoms, 60 k-points, bands at 125 k-points, spin-polarised): 4.8 min on 16 vCPUs (AMD EPYC).", "r²SCAN+U single point, 8 runs (spin-polarised): from 59 s (48 atoms, 48 k-points) to 3.4 min (96 atoms, 24 k-points) on 16 vCPUs, summing to 17 min.", "Together these used 5.8 vCPU-hours."]}}